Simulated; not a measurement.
{"formula": "Y2IrAu", "space_group": "Fm-3m", "property": "optical response and colour of a metal", "method": {"name": "r²SCAN", "program": "dft", "known_error": "In our tests on 21 metals, its reflectance near 633 nm missed the measured one by 4 percentage points in the median, but by 19 to 28 in copper, TiN and AuAl₂, and in an earlier test by 38 in VN."}, "notes": ["The spectrum is that of independent particles, without local fields or spin–orbit coupling. The free electrons' damping isn't calculated, but taken as 0.1 eV. The transitions between bands are smeared by 0.1 eV, and their lifetimes, which would smooth peaks and dips, are left out.", "A reflectance is a flat surface's at normal incidence, and the colour is that of its mirror reflection in daylight. They and ε are means over polarisations. The film is free-standing and has that mean ε, and the sunlight is AM1.5G. The sphere is far smaller than the wavelength, and a value for a range is a mean over photon energy.", "r²SCAN puts the filled d bands of Au too high, so any transitions from them begin too low, in a true metal by some tenths of an eV.", "The lowest plasmon is taken as the first energy at which ε₁ rises through zero with an ε₂ under 2, or under 5 if that zero is sharp. The strongest peak of energy loss can lie far higher. Over 8 eV ε₁ often grazes zero, so the plasmon can be many eV wide, and another zero could have counted. Its energy hasn't been tested against measurement."], "caution": "The crystal's structure or ground state is in some doubt; see the notes after the results.", "values": {"unscreened_plasma_energy_of_free_electrons_eV": 5.79, "lowest_plasmon_eV": 11.33, "interband_onset_eV": null, "reflectance_percent": {"450 nm": 38, "550 nm": 40, "633 nm": 44, "650 nm": 44}, "permittivity_at_633_nm": {"ε1": -0.87, "ε2": 9.6}, "interband_ε2": {"0.5 eV": 91, "0.75 eV": 32, "1 eV": 15, "1.25 eV": 6.7, "1.5 eV": 8.0, "2 eV": 9.5, "3 eV": 9.8, "5 eV": 11}, "plasmonic_quality_−ε1/ε2_at_633_nm": 0.09, "colour_CIELAB": {"L*": 70, "a*": 2, "b*": 4, "C*": 4}, "sunlight_absorbed_by_an_opaque_piece_percent": 40, "daylight_through_a_10_nm_film_percent": 42, "absorption_of_a_small_sphere_in_water_um2_per_um3": {"400 to 700 nm": 22, "700 to 1350 nm": 8.7}, "mean_interband_ε2_from_800_to_2500_nm": 24}, "structure": {"cell": {"a": 6.995}, "sites": [["Y", "8c", 0.25, 0.25, 0.25], ["Ir", "4a", 0, 0, 0], ["Au", "4b", 0.5, 0.5, 0.5]], "relaxed_in": "r²SCAN", "starting_structure": "a calculated one from the Materials Project"}, "ground_state": {"method": "r²SCAN", "program": "dft", "energy_above_hull_meV_per_atom": 31, "magnetic_order": "none"}, "notes_on_the_results": {"notes": ["The mean ε₁ first rises through zero at 2.21 eV, but with an ε₂ of 9.4 that is too damped to count as a plasmon. The lowest zero that is sharp, or has little loss, is the plasmon at 11.33 eV.", "Up to 8 eV, the mean ε₂ of the transitions between bands has local peaks of 10 at 3.7 eV, 13 at 4.8 eV and 7.2 at 7.1 eV. It is already over 1 at 0.3 eV, the lowest energy that is looked at, so no onset is given. A clear window, in which it stays under 1 just above the plasmon, is looked for only where the plasmon lies under 5 eV.", "Between 0.5 and 5 eV, a small sphere of it in water absorbs with its most prominent peak at 4.20 eV, where its cross-section for each volume is 41 μm² per μm³ and ε is 1.2 + 8.5i. The sphere's plasmon needs ε₁ near −3.5 and a small ε₂.", "The remaining notes are on the crystal's structure and ground state.", "Another structure of this formula, one from Alexandria in space group P4/mmm, lies 19 meV per atom below the crystal."]}, "run_times": {"this_property": ["r²SCAN single point with independent-particle optics (4 atoms, 9×9×9 k-mesh, 70 bands, k·p interpolation between the k-points): 25 s on 4 vCPUs (AMD EPYC)."]}}